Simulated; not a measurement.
{"formula": "(BIBr2)(BI3)", "space_group": "Pm", "property": "orbital make-up of the electronic states", "method": {"name": "r²SCAN+rVV10, with Löwdin's projections of the states", "program": "our DFT code", "known_error": "In our tests on 61 crystals, our DFT code and VASP agreed within 0.05 eV on a centre and 1 point on a share nine times in ten, but another choice of orbitals often changes a share by 10 to 60% of itself, and typically moves a centre by 0.1 eV, or by 0.3 for an early metal's d and 0.7 for a metal's p."}, "notes": ["Our DFT code projects the states on free atoms' orbitals, made orthogonal by Löwdin's method, and our own script averages over energy, so counts and shares are approximate.", "A shell's centre is the mean energy of the middle 80% of its filled states, over all its element's atoms, and its marks are the means around their 10% and 90% points. Its count includes its share of the bonds, so a formally empty shell has one too.", "Energies are from the valence-band top, and states are counted down to −17 eV. A shell may have gaps between its marks, so its centre is a mean and needn't be a level. Weight in a distant band can pull a mark far out, and the centre too.", "The shares of the highest filled and the lowest empty state are means over any states that are degenerate with them. Those within 0.3 eV can differ, since a flatter band nearby can outweigh that state.", "The rest of the states lies in shells that aren't named, such as most elements' outer s, or in no orbital, as between the atoms.", "These states are calculated without spin–orbit coupling, which would split Br 4p and I 5p.", "The remaining notes are on the crystal's structure and ground state.", "In a crystal of molecules, the gap in r²SCAN+rVV10 was typically 35 to 45% narrower than by G₀W₀ in our tests.", "With spin–orbit coupling a gap in r²SCAN+rVV10 is usually too narrow, so it needn't be nearer the real one than the gap without."], "structure": {"cell": {"a": 6.841, "b": 7.053, "c": 6.881, "beta": 119.87}, "sites": [["B", "1a", 0, 0, 0], ["B", "1b", 0.3349, 0.5, 0.6722], ["I", "1a", -0.0156, 0, 0.685], ["I", "1a", 0.317, 0, 0.299], ["I", "1a", 0.6979, 0, 0.0149], ["I", "1b", 0.0155, 0.5, 0.3755], ["Br", "1b", 0.3524, 0.5, 0.9573], ["Br", "1b", 0.6031, 0.5, 0.6534]], "relaxed_in": "r²SCAN+rVV10", "starting_structure": "a calculated one from the Open Quantum Materials Database"}, "values": {"filled_shells": {"B 2p": {"electrons_per_atom": 2.2, "centre_eV": null, "lower_mark_eV": null, "upper_mark_eV": -2.2}, "I 5p": {"electrons_per_atom": 5.0, "centre_eV": -1.69, "lower_mark_eV": -4.5, "upper_mark_eV": -0.4}, "Br 4p": {"electrons_per_atom": 5.1, "centre_eV": -2.66, "lower_mark_eV": -5.6, "upper_mark_eV": -1.1}}, "shares_within_0.3_eV_of_the_valence_band_top_percent": {"I 5p": 98, "Br 4p": 1, "the rest": 1}, "shares_within_0.3_eV_of_the_conduction_band_bottom_percent": {"B 2p": 63, "I 5p": 29, "Br 4p": 1, "the rest": 7}, "shares_of_the_highest_filled_state_percent": {"I 5p": 99}, "shares_of_the_lowest_empty_state_percent": {"B 2p": 63, "I 5p": 27, "Br 4p": 1, "the rest": 9}}, "ground_state": {"method": "r²SCAN+rVV10", "program": "our DFT code", "energy_above_hull_meV_per_atom": 8, "magnetic_order": "none"}, "notes_on_the_results": {"notes": ["Part of B 2p lies far down, among the s bands, which pull its lower mark down to −13.4 eV, and can pull its centre too, which comes out at −5.50 eV, so neither is given as a value."]}, "run_times": {"this_property": ["Our DFT code, r²SCAN+rVV10 single point with density of states (8 atoms, 100 k-points, 800-point k-mesh for the density of states): 25 s on 16 vCPUs (AMD EPYC)."]}}